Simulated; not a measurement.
{"what": "the Mo 3d XPS line, atom by atom", "series": ["the Mo 3d line in this stack, by the atom's bonds and depth, with typical atoms of the commonest and the most unlike bondings", "the Mo 3d line of Mo in each bonding at an interface, from that of the Mo electrode there, by the stack"], "stack": "amorphous Al₂O₃ between Mo(110) electrodes with 6.2 more O per nm²", "model": "The clean cell has 259 atoms and an area of 112 Å², with sides of 10.3 and 10.9 Å. It repeats the electrode and the oxide with no vacuum, so it's a shorted capacitor with two interfaces, whose outer planes of metal are 19.3 Å apart. The electrode is 5 atomic planes of bcc Mo(110). It has r²SCAN's lattice. The oxide has 7 O atoms beyond its formula for each interface. So thin a glass lies partly in layers along the electrodes. The learned potential PET-MAD melted the oxide and cooled it over 19 ps to its bulk's density, with springs that kept the electrode whole and the layers from mixing. r²SCAN took one of 3 such stacks, in which less space charge was frozen than in the lowest, tried 14 local disturbances on it (none of the last round lowered it by over 0.06 eV), and relaxed its atoms and period. It is one model, and a real interface has many structures. A barrier comes from a straight line through the oxide's inner potentials, extended towards the metal, though in a glass they can bend. ", "method": "XPS binding energies by ΔSCF in VASP 6.6.1, with plane waves to 420 eV and PAW potentials, in the meta-GGA r²SCAN, the meta-GGA LAK and the GGA PBEsol, each self-consistent. A binding energy is the total energy with one core electron taken from one atom, less the ground state's, with the atoms held. The valence electrons relax about the hole. The hole is spherical and has no spin, and the other core electrons are frozen, so there are no multiplets, spin–orbit splittings, satellites or widths. The structures were relaxed beforehand in our DFT code's r²SCAN. The runs have the one k-point (¼, ¼, 0), 0.2 eV of Gaussian smearing and no spin. The electron goes to the Fermi level, so the cell stays neutral. The hole's periodic images are removed by this study's own model of a Gaussian charge between grounded plates, with the oxide's calculated optical permittivity. The metal's electrons screen the hole, partly on its own atom, whose gain is counted in the bands within about 1 eV of the Fermi level. Holes are made only in the metal and within about 5.5 Å of it, since in so small a cell a further one and its images can pull the oxide's conduction band down to the Fermi level. The PAW files are Al_GW, Mo_sv and O. Where mixing didn't settle, a run went on by direct minimisation, and any error from FEXCP is that first try's.", "known_errors": "Against measurements, this study's HSE06 values (r²SCAN's at metals) were off on average by 0.32 eV (28.4%) in 55 shifts of atoms at interfaces or defects (with the right sign in 50 of the 51 of 0.3 eV or more), 0.33 eV (12.1%) in 16 shifts between layers (with the right sign in 16 of the 16 of 0.3 eV or more) and 0.42 eV (42% of a typical shift of 1 eV) in 38 lines counted from another element's or from a metal's Fermi level. Our marks are 25% with nine right signs in ten for each of the first two groups, and 0.5 eV for the third. By those, the first misses. Without GeO₂'s values, whose miss led us to change Ge's PAW file, the first group was 0.29 eV (26.6%) off, and the first misses. 49 more measured values have no calculated one. A measured peak's assignment to a bonding is itself often inferred, and some were measured on another shell, as Ga's and Ge's 3d. As a test of the frozen core, HSE06's shifts between gas molecules were set against all-electron ΔSCF in PySCF: Mo 3d was, in one shift, 0.33 eV (7%) too large. The oxide's binding energies include this model's interface dipole, and are probably too high: against 18 measurements, such stacks' barriers for electrons in our DFT code's HSE06 were 0.8 eV off on average (25%) with oxidised interfaces and 1.3 eV (42%) with stoichiometric ones, mostly too low. In r²SCAN, in two stacks on Ru, a 4 × 4 mesh of k-points lowered the metal's line by 0.12 to 0.13 eV, which can be most of a metal atom's shift, and six of the oxide's by up to 0.06 eV (6% of a shift of 1 eV). In four stacks, twice the area moved eight of the oxide's lines by −0.07 to +0.12 eV. It raised most those whose hole draws part of an electron into the oxide, as happens where the barrier is low. ", "conventions": "A shift is positive where the binding energy is higher, and counts from a layer's mean line in the clean stack: Mo 3d from that of the electrode. A mean line is that of the layer's regular inner atoms, with their mean initial state and the mean screening of up to three of them. In the oxide they are those 3 to 5.5 Å from the metal, which screens them more than it would a thick film, and so unevenly that this zero is uncertain by a few tenths of an eV. A shift's initial-state part is that of the core's Kohn–Sham level in the ground state, and its final-state part is the rest, which comes from how the hole is screened. Each binding energy is calculated as a difference from the same line in a gas, and put on an absolute scale by the measured Mo 3d₅/₂ at 233.9 eV in Mo(C₅H₅)₂H₂ (as given in Wiebelhaus, Inorg. Chem.). A shift uses no measured value. Bader charges are our DFT code's, in r²SCAN, without the hole. Atoms keep their numbers in the clean stack. A depth counts from the plane that divides two layers, which an interface's own atoms can lie on either side of.", "mean_lines": [{"line": "Mo 3d", "layer": "electrode", "inner_atoms": 16, "of_which_a_hole_counts_in_the_mean": 1, "shift_eV": "the zero", "Mo 3d₅/₂ binding energy from the Fermi level, eV": {"r²SCAN": 228.07, "LAK": 228.12, "PBEsol": 228.13}, "standard_deviation_of_their_initial_state_shifts_in_PBEsol_eV": 0.01}], "atoms_with_a_hole": [{"atom": "Mo40", "place": "4.4 Å into the electrode from the electrode's outer plane at interface 1", "bonds_angstrom": {"Mo47": 2.684, "Mo23": 2.706, "Mo44": 2.709, "Mo36": 2.711, "Mo55": 2.723, "Mo41": 2.747, "Mo28": 2.754, "Mo60": 2.832, "Mo56": 3.109, "Mo43": 3.141, "Mo59": 3.149, "Mo24": 3.151, "Mo45": 3.163, "Mo27": 3.243}, "bader_charge": 0.02, "Mo 3d shift, eV": {"r²SCAN": 0.0, "LAK": 0.0, "PBEsol": 0.0}, "parts_of_PBEsol's_shift_eV": {"initial_state": 0.0, "final_state": 0.0}, "Mo 3d₅/₂ binding energy from the Fermi level, eV": {"r²SCAN": 228.07, "LAK": 228.12, "PBEsol": 228.13}}, {"atom": "Mo52", "place": "2.3 Å into the electrode from the electrode's outer plane at interface 1", "bonds_angstrom": {"Mo65": 2.542, "Mo37": 2.665, "Mo50": 2.713, "Mo51": 2.718, "Mo53": 2.722, "Mo69": 2.747, "Mo33": 2.748, "Mo56": 2.756, "Mo57": 3.114, "Mo36": 3.118, "Mo34": 3.13, "Mo49": 3.221, "Mo66": 3.314}, "bader_charge": 0.0, "Mo 3d shift, eV": {"r²SCAN": 0.08, "LAK": 0.1, "PBEsol": 0.05}, "parts_of_PBEsol's_shift_eV": {"initial_state": 0.01, "final_state": 0.04}, "Mo 3d₅/₂ binding energy from the Fermi level, eV": {"r²SCAN": 228.15, "LAK": 228.21, "PBEsol": 228.18}}, {"atom": "Mo71", "place": "in the electrode's outer plane at interface 1", "bonds_angstrom": {"O150": 2.061, "O247": 2.344, "Mo54": 2.575, "Mo51": 2.632, "Mo75": 2.679, "Mo65": 2.688, "Mo80": 2.81, "Mo49": 2.981, "Mo58": 3.17, "Mo67": 3.202, "Mo68": 3.226}, "bader_charge": 0.43, "Mo 3d shift, eV": {"r²SCAN": 0.05, "LAK": 0.04, "PBEsol": 0.05}, "parts_of_PBEsol's_shift_eV": {"initial_state": 0.12, "final_state": -0.07}, "Mo 3d₅/₂ binding energy from the Fermi level, eV": {"r²SCAN": 228.12, "LAK": 228.15, "PBEsol": 228.18}}, {"atom": "Mo65", "place": "in the electrode's outer plane at interface 1", "bonds_angstrom": {"O247": 2.189, "O166": 2.199, "Mo52": 2.542, "Mo76": 2.598, "Mo68": 2.68, "Mo71": 2.688, "Mo49": 2.878, "Mo51": 2.989, "Mo50": 3.104}, "bader_charge": 0.41, "Mo 3d shift, eV": {"r²SCAN": 0.03, "LAK": 0.02, "PBEsol": 0.01}, "parts_of_PBEsol's_shift_eV": {"initial_state": 0.13, "final_state": -0.12}, "Mo 3d₅/₂ binding energy from the Fermi level, eV": {"r²SCAN": 228.09, "LAK": 228.14, "PBEsol": 228.14}}, {"atom": "Mo67", "place": "in the electrode's outer plane at interface 1", "bonds_angstrom": {"O251": 2.075, "Mo78": 2.563, "Mo63": 2.58, "Mo54": 2.665, "Mo80": 2.679, "Mo64": 3.058, "Mo77": 3.1, "Mo53": 3.194, "Mo71": 3.202}, "bader_charge": 0.19, "Mo 3d shift, eV": {"r²SCAN": 0.0, "LAK": -0.01, "PBEsol": -0.02}, "parts_of_PBEsol's_shift_eV": {"initial_state": 0.01, "final_state": -0.03}, "Mo 3d₅/₂ binding energy from the Fermi level, eV": {"r²SCAN": 228.07, "LAK": 228.11, "PBEsol": 228.11}}, {"atom": "Mo74", "place": "in the electrode's outer plane at interface 1", "bonds_angstrom": {"O193": 2.093, "O250": 2.144, "O252": 2.144, "Mo57": 2.717, "Mo62": 2.75, "Mo61": 3.093, "Mo58": 3.197}, "bader_charge": 0.73, "Mo 3d shift, eV": {"r²SCAN": 0.44, "LAK": 0.39, "PBEsol": 0.44}, "parts_of_PBEsol's_shift_eV": {"initial_state": 0.57, "final_state": -0.13}, "Mo 3d₅/₂ binding energy from the Fermi level, eV": {"r²SCAN": 228.51, "LAK": 228.51, "PBEsol": 228.57}}, {"atom": "Mo76", "place": "in the electrode's outer plane at interface 1", "bonds_angstrom": {"O248": 2.209, "O165": 2.214, "O247": 2.297, "Mo65": 2.598, "Mo50": 2.618, "Mo77": 2.651, "Mo80": 2.707, "Mo59": 2.891, "Mo49": 3.011, "Mo60": 3.245}, "bader_charge": 0.68, "Mo 3d shift, eV": {"r²SCAN": 0.23, "LAK": 0.19, "PBEsol": 0.24}, "parts_of_PBEsol's_shift_eV": {"initial_state": 0.4, "final_state": -0.16}, "Mo 3d₅/₂ binding energy from the Fermi level, eV": {"r²SCAN": 228.3, "LAK": 228.31, "PBEsol": 228.36}}, {"atom": "Mo77", "place": "in the electrode's outer plane at interface 1", "bonds_angstrom": {"O216": 2.065, "O248": 2.214, "Mo66": 2.607, "Mo76": 2.651, "Mo60": 2.692, "Mo63": 2.761, "Mo78": 2.774, "Mo50": 3.062, "Mo67": 3.1, "Mo61": 3.293}, "bader_charge": 0.48, "Mo 3d shift, eV": {"r²SCAN": 0.26, "LAK": 0.25, "PBEsol": 0.23}, "parts_of_PBEsol's_shift_eV": {"initial_state": 0.32, "final_state": -0.09}, "Mo 3d₅/₂ binding energy from the Fermi level, eV": {"r²SCAN": 228.33, "LAK": 228.37, "PBEsol": 228.36}}, {"atom": "Mo1", "place": "in the electrode's outer plane at interface 2", "bonds_angstrom": {"O92": 2.133, "O234": 2.167, "O94": 2.235, "Mo12": 2.574, "Mo2": 2.683, "Mo17": 2.844, "Mo20": 2.939, "Mo18": 3.142, "Mo19": 3.388}, "bader_charge": 0.75, "Mo 3d shift, eV": {"r²SCAN": 0.51, "LAK": 0.49, "PBEsol": 0.49}, "parts_of_PBEsol's_shift_eV": {"initial_state": 0.62, "final_state": -0.13}, "Mo 3d₅/₂ binding energy from the Fermi level, eV": {"r²SCAN": 228.58, "LAK": 228.6, "PBEsol": 228.62}}, {"atom": "Mo4", "place": "in the electrode's outer plane at interface 2", "bonds_angstrom": {"O254": 2.061, "O92": 2.147, "Mo5": 2.511, "Mo19": 2.665, "Mo24": 2.765, "Mo9": 3.109, "Mo20": 3.113, "Mo23": 3.195}, "bader_charge": 0.59, "Mo 3d shift, eV": {"r²SCAN": 0.35, "LAK": 0.34, "PBEsol": 0.32}, "parts_of_PBEsol's_shift_eV": {"initial_state": 0.42, "final_state": -0.1}, "Mo 3d₅/₂ binding energy from the Fermi level, eV": {"r²SCAN": 228.42, "LAK": 228.46, "PBEsol": 228.45}}, {"atom": "Mo13", "place": "in the electrode's outer plane at interface 2", "bonds_angstrom": {"O153": 2.006, "Mo9": 2.617, "Mo12": 2.651, "Mo28": 2.652, "Mo14": 2.687, "Mo2": 2.698, "Mo31": 2.763, "Mo29": 3.078, "Mo18": 3.111, "Mo8": 3.238, "Mo3": 3.25}, "bader_charge": 0.33, "Mo 3d shift, eV": {"r²SCAN": 0.11, "LAK": 0.11, "PBEsol": 0.09}, "parts_of_PBEsol's_shift_eV": {"initial_state": 0.14, "final_state": -0.05}, "Mo 3d₅/₂ binding energy from the Fermi level, eV": {"r²SCAN": 228.18, "LAK": 228.22, "PBEsol": 228.21}}, {"atom": "Mo14", "place": "in the electrode's outer plane at interface 2", "bonds_angstrom": {"Mo15": 2.592, "Mo29": 2.607, "Mo32": 2.617, "Mo13": 2.687, "Mo10": 2.718, "Mo3": 2.812, "Mo31": 3.084, "Mo30": 3.103, "Mo9": 3.137}, "bader_charge": 0.02, "Mo 3d shift, eV": {"r²SCAN": -0.24, "LAK": -0.25, "PBEsol": -0.24}, "parts_of_PBEsol's_shift_eV": {"initial_state": -0.12, "final_state": -0.12}, "Mo 3d₅/₂ binding energy from the Fermi level, eV": {"r²SCAN": 227.83, "LAK": 227.87, "PBEsol": 227.89}}], "agreement_of_the_functionals_on_those_shifts": {"margin": 0.1, "all methods": {"on_each_atom's_sign": {"agree": 6, "disagree": 0, "too_close_to_tell": 6}, "on_each_pair's_order": {"agree": 45, "disagree": 0, "too_close_to_tell": 21}}, "LAK against r²SCAN": {"on_each_atom's_sign": {"agree": 7, "disagree": 0, "too_close_to_tell": 5}, "on_each_pair's_order": {"agree": 47, "disagree": 0, "too_close_to_tell": 19}, "mean_difference": -0.0125, "mean_absolute_difference_as_percent_of_the_mean_size": 8.3, "mean_absolute_difference_in_changes_between_atoms_as_percent_of_their_mean_size": 7.8}, "PBEsol against r²SCAN": {"on_each_atom's_sign": {"agree": 6, "disagree": 0, "too_close_to_tell": 6}, "on_each_pair's_order": {"agree": 47, "disagree": 0, "too_close_to_tell": 19}, "mean_difference": -0.0133, "mean_absolute_difference_as_percent_of_the_mean_size": 7.8, "mean_absolute_difference_in_changes_between_atoms_as_percent_of_their_mean_size": 6.6}}, "PBEsol's initial-state shifts of all the Mo atoms, with no hole": [{"layer": "electrode", "bonded_to": "nine Mo", "atoms": 1, "mean_eV": -0.12}, {"layer": "electrode", "bonded_to": "13 Mo", "atoms": 1, "mean_eV": 0.01}, {"layer": "electrode", "bonded_to": "14 Mo", "atoms": 47, "mean_eV": 0.0, "range_eV": [-0.1, 0.08]}, {"layer": "electrode", "bonded_to": "ten Mo and one O", "atoms": 1, "mean_eV": 0.14}, {"layer": "electrode", "bonded_to": "nine Mo and one O", "atoms": 2, "mean_eV": -0.01, "range_eV": [-0.07, 0.06]}, {"layer": "electrode", "bonded_to": "nine Mo and two O", "atoms": 3, "mean_eV": 0.17, "range_eV": [0.12, 0.23]}, {"layer": "electrode", "bonded_to": "eight Mo and one O", "atoms": 4, "mean_eV": 0.06, "range_eV": [0.01, 0.1]}, {"layer": "electrode", "bonded_to": "eight Mo and two O", "atoms": 3, "mean_eV": 0.28, "range_eV": [0.22, 0.32]}, {"layer": "electrode", "bonded_to": "seven Mo and two O", "atoms": 4, "mean_eV": 0.25, "range_eV": [0.13, 0.35]}, {"layer": "electrode", "bonded_to": "seven Mo and three O", "atoms": 2, "mean_eV": 0.48, "range_eV": [0.4, 0.56]}, {"layer": "electrode", "bonded_to": "six Mo and two O", "atoms": 7, "mean_eV": 0.33, "range_eV": [0.16, 0.44]}, {"layer": "electrode", "bonded_to": "six Mo and three O", "atoms": 2, "mean_eV": 0.63, "range_eV": [0.62, 0.64]}, {"layer": "electrode", "bonded_to": "five Mo and three O", "atoms": 1, "mean_eV": 0.68}, {"layer": "electrode", "bonded_to": "four Mo and three O", "atoms": 2, "mean_eV": 0.56, "range_eV": [0.56, 0.57]}], "median minutes for one hole on 32 CPUs, with each functional starting from the last one's orbitals": {"PBEsol": 8.2, "r²SCAN": 4.4, "LAK": 4.5}, "run_times": ["single points of the ground state in VASP, in PBEsol, then r²SCAN, then LAK (259 atoms): 910 s on 32 vCPUs (AMD EPYC).", "single points with a core hole in VASP, in PBEsol, then r²SCAN, then LAK, 12 runs (259 atoms): 802 to 1,519 s each on 32 vCPUs (AMD EPYC, Intel Xeon)."]}